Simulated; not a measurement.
{"formula": "Rb2PbCeS4", "space_group": "P2/m", "property": "electric field gradients and quadrupole couplings", "method": {"name": "r²SCAN+rVV10", "program": "dft", "known_error": "In our tests on 74 crystals, 83 quadrupole couplings of various elements lay typically 10% from the measured ones, and within 25% four times in five, though small ones can be far off."}, "notes": ["The gradients are for atoms at rest. Vzz is the tensor's principal value of largest size. A coupling is the size of eQVzz/h, for the isotope's tabulated quadrupole moment Q (Stone, IAEA, INDC(NDS)-0833, 2021). A site's number counts its element's sites in the structure's order.", "Spin–orbit coupling is left out, which can move the gradients at and beside Pb and Ce. In our tests it moved some heavy elements' by next to nothing, and Bi's in Bi₂Se₃ by over half.", "We haven't compared a gradient at Pb with measurement, so the known error doesn't cover it.", "The remaining notes are on the crystal's structure and ground state.", "r²SCAN leaves the 4f electron of trivalent Ce at the Fermi level, which can make an insulator a metal. A partly filled 4f shell has several states in r²SCAN, and a calculation can end in one that is up to 0.1 eV per atom above the lowest.", "Without spin–orbit coupling, the gap in r²SCAN+rVV10 of a compound of Pb, Bi or Po can be far wider than the real one, as it is in PbTe and Bi₂Te₃.", "With spin–orbit coupling a gap in r²SCAN+rVV10 is usually too narrow, so it needn't be nearer the real one than the gap without."], "caution": "The crystal's structure or ground state is in some doubt; see the notes after the results.", "values": {"sites": {"Rb1": {"Vzz_1e21_V_per_m2": -4.35, "asymmetry": 0.37, "Vzz_axis": "at 44° to its shortest bond (to S)", "isotope": "87Rb", "quadrupole_coupling_size_MHz": 14.0, "highest_NQR_line_MHz": 7.18}, "Rb2": {"Vzz_1e21_V_per_m2": -6.16, "asymmetry": 0.31, "Vzz_axis": "at 42° to its shortest bond (to S)", "isotope": "87Rb", "quadrupole_coupling_size_MHz": 19.9, "highest_NQR_line_MHz": 10.1}, "Pb": {"Vzz_1e21_V_per_m2": 3.86, "asymmetry": 0.16}, "Ce": {"Vzz_1e21_V_per_m2": null}, "S1": {"Vzz_1e21_V_per_m2": -2.54, "asymmetry": 0.31, "isotope": "33S", "quadrupole_coupling_size_MHz": 4.26, "highest_NQR_line_MHz": 2.16}, "S2": {"Vzz_1e21_V_per_m2": 1.93, "asymmetry": 0.18, "isotope": "33S", "quadrupole_coupling_size_MHz": 3.24, "highest_NQR_line_MHz": 1.63}}}, "structure": {"cell": {"a": 7.334, "b": 4.205, "c": 7.897, "beta": 107.48}, "sites": [["Rb", "1a", 0, 0, 0], ["Rb", "1e", 0.5, 0.5, 0], ["Pb", "1f", 0, 0.5, 0.5], ["Ce", "1g", 0.5, 0, 0.5], ["S", "2m", 0.2592, 0, 0.6999], ["S", "2n", 0.2855, 0.5, 0.3042]], "relaxed_in": "r²SCAN+rVV10", "starting_structure": "a calculated one from the Alexandria database"}, "ground_state": {"method": "r²SCAN+rVV10", "program": "dft", "energy_above_hull_meV_per_atom": 1, "magnetic_order": "none"}, "notes_on_the_results": {"notes": ["In 10²¹ V/m², Vzz comes out as +10.3 (asymmetry 0.71) at Ce. That isn't given as a value, since the f shell may be partly filled, and this calculation can't be relied on for which of its orbitals are filled.", "The remaining notes are on the crystal's structure and ground state.", "Its Ce comes out tetravalent, with no moment, which is doubtful in a compound without N, O, F or Cl: in our tests Ce was trivalent in all 30 such compounds that had a gap and a measured structure, though most of their formulas ask for that. So the real crystal, if it exists, may have moments on Ce, and then a narrower gap or none, whatever the method's usual error."]}, "run_times": {"this_property": ["r²SCAN+rVV10 single point with electric field gradients (8 atoms, 168 k-points): 1.8 min on 4 vCPUs (Intel Xeon)."]}}